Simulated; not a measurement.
{"material": "perovskite KTaO₃, as a (111) film at 0% biaxial strain", "wanted": "its permittivity, soft modes and gap, as a capacitor's dielectric", "series": ["perovskite KTaO₃, as a (hkl) film at 0% biaxial strain: the film's plane changes", "perovskite KTaO₃, as a (111) film under biaxial strain: the strain changes", "perovskite ATaO₃, as a (111) film at 0% biaxial strain: A changes", "perovskite KMO₃, as a (111) film at 0% biaxial strain: M changes"], "method": "Plane-wave PAW DFT in VASP 6.6.1 (a patched build, r10), at 0 K and without spin, in a neutral periodic cell, K₄Ta₄O₁₂. It has a cutoff of 600 eV, mostly the GW potentials, a correction for Pulay stress, and 16 k-points, moved a quarter of a step off Γ. The learned potential PET-MAD searched for distortions from 33 shaken starts, and PBEsol relaxed its lowest minimum. Each functional relaxed the atoms and the lattice itself, and went on downhill wherever a vibration at Γ was unstable, alone or with a strain, whose stiffness was taken from the learned potential. So only distortions with this cell's period were tried. The film is a bulk cell with no surfaces, which can stretch and shear out of its plane. Its strain is counted from the stress-free cell's lattice in the same functional, made cubic at its own volume, and is positive in tension. Force constants are by central differences: along all 57 directions in PBEsol, and along the soft and polar ones (13 in r²SCAN+rVV10 and 14 in the LDA) in the others, with PBEsol's between the rest. Optical permittivities and Born charges are by perturbation theory, which VASP doesn't have for meta-GGAs. So each permittivity that is labelled r²SCAN+rVV10 has that functional's structure and forces, but PBEsol's optical part and Born charges on that structure. For fields of 1 MV/cm, the atoms are relaxed at fixed strain under the field's forces on their zero-field Born charges, with the symmetry that the field leaves. Gaps are on a finer mesh through Γ. A hybrid's is for the r²SCAN+rVV10 structure, as PBEsol's gap there plus the hybrid's change from it on a coarse mesh. The dielectric-dependent hybrid is PBE0 with its share of exact exchange set to 1 over PBEsol's mean optical permittivity there.", "definitions": "Permittivities are relative and at fixed strain, for one domain with classical ions at 0 K, and have no part from moving walls, hopping defects or carriers. a, b and c are the conventional axes of the ideal perovskite structure, as this cell deforms them. Where it shears them, values along a, b and c are along the three perpendicular directions that lie nearest to them. A mean is a third of the trace. A numerical range is for every force constant being 0.1 eV/Å² stiffer or softer, and a permittivity is given as over a value where a direction that carries a dipole is too flat to resolve. The permittivity between two fields is the change in electric displacement over the change in field, each applied to the relaxed cell. An axis's soft mode is the lowest transverse vibration that gives at least a tenth of the ions' permittivity along it, or else the one that gives most. Where several give about a tenth, a slight change in the forces can change which that is. Even with no strain, a film's plane can split equal vibrations, and so their share. Vibrations within 5 per cm of each other count as one. A negative frequency is an imaginary one. A polar distortion is one that allows a polarisation which the ions on their ideal sites wouldn't, and may be only a dopant's off-centring. Shifts are from the nearest ideal sites, less the anions' mean shift. Their polarisation has no part from the electrons, and includes that of the atoms that move around a dopant or vacancy, which isn't ferroelectricity. Space groups hold within 0.012 Å, and coordinations are Hoppe's effective ones. A cell's framework is the bonds of the cations on Ta's sites, up to 1.3 times each one's mean length. The cell counts as its phase while it keeps most of the ideal framework's bonds, gains few others, and keeps roughly its shape, so it may be tilted, distorted, or rebuilt around a dopant.", "known_errors": ["Against measurements, where the first method is judged by marks that were set beforehand. In these checks alone, a cell with any polar distortion counts as having a 1/ε of 0, since none of the measured crystals is ferroelectric.", "1/ε of titanates and KTaO₃ at room temperature, in r²SCAN+rVV10, PBEsol and the LDA: 5 values are off by a mean 46%, 61% and 32%, or with signs −43%, −61% and −12% (mark 20%). That misses. Scored again afterwards, with each polar cell's own permittivity: 5 values are off by a mean 36%, 42% and 32%, or with signs −33%, −41% and −12%.", "1/ε of rutile, titanates and BaZrO₃ under 50 K, in r²SCAN+rVV10, PBEsol and the LDA: 6 values are off by a mean 32%, 49% and 31%, or with signs −27%, −49% and −2.7% (mark 20%). That misses.", "1/ε between undoped oxides or their axes, in r²SCAN+rVV10, PBEsol and the LDA: 20 changes are off by 23%, 24% and 26% of their mean size (mark 50%); the sign is right in 20, 20 and 20 of 20 (mark 80%). That passes. Scored again afterwards, with each polar cell's own permittivity: 20 changes are off by 24%, 26% and 26% of their mean size; the sign is right in 20, 19 and 20 of 20.", "Whether a crystal, alloy or strained film is ferroelectric when cold, in r²SCAN+rVV10, PBEsol and the LDA: it's right in 17, 15 and 17 of 19 (mark 80%). That passes.", "Anatase's soft mode under strain, with no measurement on strained rutile, in r²SCAN+rVV10, PBEsol and the LDA: 3 changes are off by 113%, 121% and 62% of their mean size (mark 50%); the sign is right in 3, 3 and 3 of 3 (mark 100%). That misses.", "SrTiO₃'s permittivity between ±1 MV/cm at room temperature, from a fit that is probably extrapolated, and which of two directions in rutile a field lowers more, in r²SCAN+rVV10, PBEsol and the LDA: 1 value is off by 39%, 54% and 17%, or with signs 39%, 54% and 17% (mark 30%); the sign is right in 1, 1 and 1 of 1 (mark 100%). That misses.", "Undoped oxides' soft modes at room temperature, in r²SCAN+rVV10, PBEsol and the LDA: 11 values are off by a mean 17%, 27% and 15%, or with signs −14%, −27% and −9% (mark 15%). That misses.", "Lattice constants from rutile to RuO₂, IrO₂ and SnO₂, in r²SCAN+rVV10, PBEsol and the LDA: 6 changes are off by 10%, 17% and 16% of their mean size (mark 20%); the sign is right in 6, 6 and 6 of 6 (mark 100%). That passes.", "Undoped oxides' lattice constants at room temperature, in r²SCAN+rVV10, PBEsol and the LDA: 12 values are off by a mean 0.2%, 0.3% and 1.2%, or with signs −0.2%, −0.3% and −1.2% (mark 0.5%). That passes.", "Undoped oxides' optical permittivity, which for the first method is PBEsol's on its structure, in r²SCAN+rVV10, PBEsol and the LDA: 7 values are off by a mean 15%, 16% and 15%, or with signs 15%, 16% and 15% (mark 10%). That misses.", "Undoped oxides' gaps, mostly optical ones, in HSE06, the dielectric-dependent hybrid, r²SCAN+rVV10, PBEsol and the LDA: 18 values are off by a mean 8%, 6%, 29%, 42% and 40%, or with signs −2.6%, 3.0%, −29%, −42% and −40% (mark 10%); 11 changes are off by 38%, 20%, 38%, 48% and 43% of their mean size (mark 50%); the sign is right in 10, 11, 10, 9 and 10 of 11 (mark 80%). That passes.", "A ferroelectric cell's permittivity is that of one frozen domain. So a dopant or strain that makes it more polar can lower it here, and yet raise it at room temperature, by bringing the Curie point nearer. No such permittivity has a check against measurements.", "A finer k-mesh moved a soft mode's force constant by up to 0.1 eV/Å² in rutile, anatase and SrTiO₃, which is about 3% of a permittivity of 100, and 30% of one of 1,000. Equivalent axes can differ by as much. Four cases were repeated whole on finer meshes, which moved their gaps by under 1%.", "In the first 63 repeats in Quantum ESPRESSO, with other potentials, PBEsol's 1/ε differed by a median 3%. Soft crystals differed more: KTaO₃'s permittivity was about 330 here and 2,500 there, and BaO's 109 and 75.", "The learned potential slightly favours polar forms. Of the first 135 cells that were searched again from another seed, two ended lower, by 1 and 4 meV per formula unit. "], "optical_permittivity_along_a_b_c": {"PBEsol on the r²SCAN+rVV10 structure": [5.46, 5.46, 5.46], "PBEsol": [5.47, 5.47, 5.47], "LDA": [5.48, 5.48, 5.48]}, "normal to the film": {"static_permittivity's_numerical_range": {"r²SCAN+rVV10": [206, 237], "PBEsol": [282, 346], "LDA": [149, 166]}}, "its_share_of_the_ions'_permittivity": {"r²SCAN+rVV10": [0.96, 0.96, 0.96], "PBEsol": [0.97, 0.97, 0.97], "LDA": [0.94, 0.94, 0.94]}, "the_cell's_lowest_and_highest_optical_vibration_per_cm": {"PBEsol": [56, 921]}, "gap_eV": {"r²SCAN+rVV10": 2.62, "PBEsol": 2.12, "LDA": 2.1, "HSE06": 3.58, "dielectric-dependent hybrid": 3.76}, "dielectric-dependent_hybrid's_share_of_exact_exchange": 0.183, "space_group": {"r²SCAN+rVV10": "Pm-3m", "PBEsol": "Pm-3m", "LDA": "Pm-3m"}, "a_b_c_A": {"r²SCAN+rVV10": [3.982, 3.982, 3.982], "PBEsol": [3.987, 3.987, 3.987], "LDA": [3.957, 3.957, 3.958]}, "angles_deg": {"r²SCAN+rVV10": [90.0, 90.0, 90.0], "PBEsol": [90.0, 90.0, 90.0], "LDA": [90.0, 90.0, 90.0]}, "volume_per_formula_unit_A3": {"r²SCAN+rVV10": 63.14, "PBEsol": 63.36, "LDA": 61.98}, "mean_polar_shift_of_Ta_along_a_b_c_A": {"r²SCAN+rVV10": [0.0, 0.0, 0.0], "PBEsol": [0.0, 0.0, 0.0], "LDA": [0.0, 0.0, 0.0]}, "mean_angle_at_the_anions_that_join_octahedra_deg": {"r²SCAN+rVV10": 180.0, "PBEsol": 180.0, "LDA": 180.0}, "as_a_film": {"normal_along_a_b_c": [0.58, 0.58, 0.58], "mean_stress_in_the_plane_GPa": {"r²SCAN+rVV10": 0.0, "PBEsol": 0.0, "LDA": 0.0}, "energy_over_the_stress-free_cell_meV_per_formula_unit": {"r²SCAN+rVV10": -0.3, "PBEsol": 0.0, "LDA": 0.0}}, "what_explains_them_in_r²SCAN+rVV10": {"by_element": {"K": {"mean_bond_A": 2.816, "shortest_bond_A": 2.816, "coordination": 12.0, "largest_shift_A": 0.0, "mean_PBEsol_born_charge_along_a_b_c_e": [1.15, 1.15, 1.15]}, "Ta": {"mean_bond_A": 1.991, "shortest_bond_A": 1.991, "coordination": 6.0, "largest_shift_A": 0.0, "mean_PBEsol_born_charge_along_a_b_c_e": [8.75, 8.75, 8.75]}, "O": {"largest_shift_A": 0.0, "mean_PBEsol_born_charge_along_a_b_c_e": [-3.3, -3.3, -3.3]}}, "framework's_bonds": {"ideal": 24, "lost": 0, "new": 0}, "valence_edge": {"over_the_mean_potential_at_the_oxygen_cores_eV": 122.25, "elements'_shares": {"O": 1.0}}, "conduction_edge": {"over_the_mean_potential_at_the_oxygen_cores_eV": 124.87, "elements'_shares": {"Ta": 0.94}}}, "changes": {"from": "perovskite KTaO₃, stress-free", "1000 over the mean static permittivity": {"r²SCAN+rVV10": 0.0, "PBEsol": 0.1, "LDA": 0.1, "methods_agree_on_the_sign": "too close to tell"}, "the gap, in eV": {"r²SCAN+rVV10": 0.0, "PBEsol": 0.0, "LDA": 0.0, "HSE06": 0.0, "dielectric-dependent hybrid": 0.0, "methods_agree_on_the_sign": "too close to tell"}}, "r²SCAN+rVV10_structure": {"cell_A": [[3.982, 3.982, 0.0], [3.982, -3.982, 0.0], [0.0, 0.0, -7.964]], "fractional_positions": {"K": "0.0000 0.0000 0.5000; 0.0000 0.0000 0.0000; 0.5000 0.5000 0.5000; 0.5000 0.5000 0.0000", "Ta": "0.0000 0.5000 0.7500; 0.0000 0.5000 0.2500; 0.5000 0.0000 0.7500; 0.5000 0.0000 0.2500", "O": "0.0000 0.5000 0.5000; 0.0000 0.5000 0.0000; 0.2500 0.2500 0.7500; 0.5000 0.0000 0.5000; 0.2500 0.2500 0.2500; 0.5000 0.0000 0.0000; 0.2500 0.7500 0.7500; 0.2500 0.7500 0.2500; 0.7500 0.2500 0.7500; 0.7500 0.7500 0.7500; 0.7500 0.2500 0.2500; 0.7500 0.7500 0.2500"}}, "run_times": ["a search with the learned potential PET-MAD, 2 runs (20 atoms): 84 to 94 s each on 16 vCPUs (AMD EPYC).", "PBEsol relaxation in VASP, 4 runs (20 atoms): 99 to 516 s each on 16 vCPUs (AMD EPYC, Intel Xeon).", "PBEsol forces on displaced atoms in VASP, 3 runs (20 atoms): 390 to 520 s each on 16 vCPUs (AMD EPYC).", "r²SCAN+rVV10 relaxation in VASP, 2 runs (20 atoms): 527 to 820 s each on 16 vCPUs (Intel Xeon).", "PBEsol permittivity and Born charges by perturbation theory in VASP, 3 runs (20 atoms): 391 to 509 s each on 16 vCPUs (AMD EPYC, Intel Xeon).", "r²SCAN+rVV10 forces on displaced atoms in VASP, 5 runs (20 atoms): 439 to 691 s each on 16 vCPUs (AMD EPYC, Intel Xeon).", "r²SCAN+rVV10 relaxation under constant forces in VASP (20 atoms): 1,265 s on 16 vCPUs (AMD EPYC).", "r²SCAN+rVV10 levels on a fine mesh in VASP (20 atoms): 290 s on 16 vCPUs (AMD EPYC).", "PBEsol relaxation under constant forces in VASP (20 atoms): 215 s on 16 vCPUs (Intel Xeon).", "PBEsol levels on a fine mesh in VASP, 3 runs (20 atoms): 123 to 189 s each on 16 vCPUs (AMD EPYC, Intel Xeon).", "LDA relaxation in VASP, 2 runs (20 atoms): 253 to 279 s each on 16 vCPUs (AMD EPYC, Intel Xeon).", "LDA forces on displaced atoms in VASP, 4 runs (20 atoms): 144 to 526 s each on 16 vCPUs (AMD EPYC).", "LDA permittivity and Born charges by perturbation theory in VASP (20 atoms): 374 s on 16 vCPUs (Intel Xeon).", "LDA relaxation under constant forces in VASP (20 atoms): 161 s on 16 vCPUs (Intel Xeon).", "LDA levels on a fine mesh in VASP (20 atoms): 120 s on 16 vCPUs (AMD EPYC).", "HSE06 single point in VASP, 2 runs (20 atoms): 420 to 585 s each on 32 vCPUs (AMD EPYC).", "dielectric-dependent hybrid single point in VASP (20 atoms): 283 s on 32 vCPUs (AMD EPYC)."]}